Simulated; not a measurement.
{"formula": "Gd2O3", "space_group": "Ia-3", "property": "relaxed structure and ground state", "method": {"name": "optB88-vdW", "program": "VASP 6.6.1", "in_general": "The crystal is relaxed with density functional theory in VASP, a plane-wave PAW code, using optB88-vdW, a nonlocal van der Waals functional, with spin. DFT starts from a learned potential's guess (PET-MAD or PET-OMat) where that lies near the starting structure, and from the starting structure too where the guess goes far. A few collinear magnetic orders are tried wherever a moment survives, and the relaxation keeps the starting symmetry unless such an order lowers it. All this is at 0 K, for perfectly ordered crystals, without zero-point energy, spin–orbit coupling or a Hubbard U. VASP gives the energies, forces and stresses, and our own optimiser moves the atoms and the cell, with the stress corrected for the finite cutoff."}, "values": {"volume_Å3_per_atom": 15.86, "density_g_per_cm3": 7.59, "formation_energy_eV_per_atom": -3.748, "band_gap_eV": 3.1, "least_direct_gap_eV": 3.16, "magnetic_order": "ferrimagnetic", "net_spin_moment_μB_per_formula_unit": 0.0, "largest_atomic_spin_moment_μB": 6.8}, "structure": {"cell": {"a": 10.826}, "sites": [["Gd", "8a", 0, 0, 0], ["Gd", "24d", 0.2811, 0, 0.25], ["O", "48e", 0.0991, 0.141, 0.6292]], "relaxed_in": "optB88-vdW", "starting_structure": "a measured one from the Crystallography Open Database", "before_relaxation": {"space_group": "Ia-3", "cell": {"a": 10.811}, "sites": [["Gd", "8a", 0, 0, 0], ["Gd", "24d", 0.2793, 0, 0.25], ["O", "48e", 0.0986, 0.139, 0.624]]}}, "measured": ["Measured at 293 K: a = 10.811 Å (Delacotte et al., Chemistry of Materials, 2022; COD 4004084). The relaxed volume is 0.4% larger. In the measured cell, the relaxed fractional coordinates put every atom within 0.06 Å of its measured place."], "notes_on_the_results": {"notes": ["Relaxed Gd₂O₃: space group Ia-3, 40 atoms in the primitive cell, 15.86 Å³ per atom, 7.59 g/cm³", "Neighbours: Gd1 has 6 O at 2.33 Å [GdO₆ octahedron, angles 79 to 101°]. Gd2 has 6 O (2 at 2.29, 2 at 2.31 and 2 at 2.39 Å). O has 4 Gd at 2.29 to 2.39 Å. The shortest Gd–Gd distance is 3.60 Å.", "Formation energy: −3.748 eV per atom, from hcp Gd (space group P6_3/mmc, antiferromagnetic in optB88-vdW, unlike the real metal) and O₂ molecules.", "Magnetism: ferrimagnetic, with no net moment. Its opposed Gd moments are equal, as in an antiferromagnet, and it counts as ferrimagnetic only because no symmetry relates their sites. Spins are opposed in 2/3 of the Gd1–Gd2 pairs at 3.60 Å and in 2/3 of the Gd2–Gd2 pairs at 3.61 Å. The moments within atomic spheres, whose radii are about 0.4 of each atom's shortest bond and so grow with it, are Gd1 6.80; Gd2 6.79 and −6.79 μB.", "This is the lowest state found from nine collinear starts. On the structure relaxed from parallel spins, rougher runs with fewer k-points give the states these energies in meV per Gd, by the share of pairs that are opposed: 2/3 of Gd1–Gd2 at 3.60 Å and 1/3 of Gd1–Gd1 at 5.41 Å, −9.9; half of Gd1–Gd2 at 3.60 Å and 1/3 of Gd1–Gd1 at 5.41 Å, −8.8; this order (2/3 of Gd1–Gd2 at 3.60 Å and none of Gd1–Gd1 at 5.41 Å), −8.8; all of Gd1–Gd2 at 3.60 Å and none of Gd1–Gd1 at 5.41 Å, −6.3; parallel, 0. With the full k-points, and relaxed only where that promised a gain, this state lies 8.8 meV per Gd below parallel spins. Relaxing this order promised next to no gain, so its structure is the one to which the parallel start relaxed. The order that is lowest in the list ends 0.1 meV per Gd above this one. The list leaves out further states, from −8.8 up.", "Band gap (optB88-vdW): 3.10 eV, indirect, from H to Γ. Both edges belong to the spin of the positive moments. The least direct gap within one spin is 3.16 eV, at Γ."]}, "run_times": {"this_calculation": ["The learned potential PET-OMat, first guess at the structure, which DFT may not use (40 atoms): 10 s on 4 vCPUs (AMD EPYC).", "VASP, optB88-vdW single point, 13 runs (spin-polarised): from 4.7 min (40 atoms, 2×2×2 k-mesh, light settings) to 2.0 h (80 atoms, 16 k-points) on 32 vCPUs, summing to 5.2 h.", "The learned potential PET-OMat, finite-difference Hessian to precondition DFT's relaxation (40 atoms): 9 s on 4 vCPUs (Intel Xeon).", "VASP, optB88-vdW relaxation (40 atoms, 2×2×2 k-mesh, spin-polarised, 3 steps): 17 min on 32 vCPUs (AMD EPYC).", "VASP, optB88-vdW single point with band energies (40 atoms, 32 k-points, bands at 87 k-points, spin-polarised): 2.0 h on 32 vCPUs (AMD EPYC).", "Together these used 238 vCPU-hours."]}}